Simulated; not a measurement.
{"formula": "Li4MoO5", "space_group": "P-1", "property": "lattice thermal conductivity", "of": {"temperature_K": 300}, "method": {"name": "the phonons' Boltzmann equation with three-phonon, four-phonon and isotope scattering, and wave-like tunnelling between branches, on forces from r²SCAN", "program": "The DFT code, phono3py 4.13 and FourPhonon 1.3, with our own scripts for the force constants", "known_error": "In our test of r²SCAN near 300 K on 7 crystals with such strongly damped phonons, it was typically a factor of 1.4 from the measured value, and mostly too low."}, "notes": ["The conductivity is a mean over directions, for the perfect lattice as it is at 0 K, whether or not that survives to this temperature.", "The force constants were fitted to the forces in 142 randomly displaced supercells, with Born charges found by perturbation theory with r²SCAN.", "The strongest bonds set the cubic forces' share, which says little of a loosely held atom.", "The carriers' medians are weighted by the heat that each mode carries, and that of the free path needn't be the product of the other two. These medians follow whichever modes still carry the heat, so more scattering can raise them.", "Branches are counted from the lowest at each wavevector.", "The phonons' mesh has 405 wavevectors, and a listed mode's share of the heat is that of all its equivalent wavevectors together. The modes nearest Γ also stand for the longer waves that the mesh misses, so their shares, and those of the lowest frequencies, depend on the mesh. The four-phonon rates are sampled at random, so the lifetime and share of a mode that is scattered mostly that way can be far off.", "Tunnelling between branches is in the conductivity, and is left out of the shares of the heat and of the medians.", "Wavevectors q are in the reciprocal axes of the conventional cell.", "The remaining notes are on the crystal's structure and ground state.", "A real form can lie above another if it is made at high pressure or temperature. DFT can also misrank two forms, as r²SCAN puts rutile above anatase, and hcp Co above bcc.", "In a wide-gap oxide of Ti, V, Nb, Ta, Mo or W, the gap in r²SCAN is typically 0 to 15% below the measured edge of absorption, by our tests."], "caution": "Some of these results are doubtful; see the notes after them.", "values": {"conductivity_W_per_m_K": 2.7, "conductivity_by_axis_W_per_m_K": {"a": 3.0, "b": 2.5, "c": 2.5}, "principal_conductivities_W_per_m_K": [2.4, 2.7, 3.1], "isotopically_pure_conductivity_W_per_m_K": 2.7, "conductivity_in_100_nm_grains_W_per_m_K": 2.3, "conductivity_by_axis_within_one_100_nm_grain_W_per_m_K": {"a": 2.6, "b": 2.1, "c": 2.3}, "frequency_below_which_heat_is_carried_in_100_nm_grains_cm-1": {"50%": 84, "90%": 377}, "percent_of_heat_by_the_lowest_three_branches_in_100_nm_grains": 68, "lattice_thermal_diffusivity_mm2_per_s": 0.78, "isochoric_heat_capacity_MJ_per_m3_K": 3.5, "heat_carriers": {"median_free_path_nm": 11, "median_speed_km_per_s": 4.3, "median_lifetime_ps": 2.5, "percent_of_heat_capacity_that_carries_half_the_heat": 0.43}, "frequency_below_which_heat_is_carried_cm-1": {"50%": 74, "90%": 313}, "percent_of_heat_by_frequency_cm-1": {"0 to 50": 24, "50 to 100": 42, "100 to 150": 17, "150 to 200": 2, "200 to 250": 2, "250 to 300": 2, "300 to 350": 2, "350 to 400": 1, "400 to 450": 1, "450 to 500": 1, "over 500": 5}, "percent_of_heat_by_branch": {"1": 14, "2": 38, "3": 21, "4": 10, "5": 1, "6": 0, "7 to 60": 15}, "modes_that_carry_the_most_heat": [{"branch": 2, "at": "q = (0, 1/9, 0)", "equivalent_wavevectors": 2, "frequency_cm-1": 38, "speed_km_per_s": 4.9, "lifetime_ps": 30, "percent_of_heat": 6.9}, {"branch": 2, "at": "q = (1/9, 0, 0)", "equivalent_wavevectors": 2, "frequency_cm-1": 34, "speed_km_per_s": 4.5, "lifetime_ps": 21, "percent_of_heat": 4.0}, {"branch": 2, "at": "q = (0, 0, 1/5)", "equivalent_wavevectors": 2, "frequency_cm-1": 44, "speed_km_per_s": 4.5, "lifetime_ps": 14, "percent_of_heat": 3.1}, {"branch": 3, "at": "q = (1/9, 0, 0)", "equivalent_wavevectors": 2, "frequency_cm-1": 58, "speed_km_per_s": 7.1, "lifetime_ps": 6.3, "percent_of_heat": 3.0}, {"branch": 3, "at": "q = (0, 1/9, 0)", "equivalent_wavevectors": 2, "frequency_cm-1": 51, "speed_km_per_s": 6.4, "lifetime_ps": 5.5, "percent_of_heat": 2.2}, {"branch": 2, "at": "q = (1/9, −1/9, 0)", "equivalent_wavevectors": 2, "frequency_cm-1": 42, "speed_km_per_s": 4.9, "lifetime_ps": 8.8, "percent_of_heat": 2.1}, {"branch": 2, "at": "q = (0, 1/9, −1/5)", "equivalent_wavevectors": 2, "frequency_cm-1": 43, "speed_km_per_s": 4.8, "lifetime_ps": 8.2, "percent_of_heat": 2.1}, {"branch": 3, "at": "q = (0, 1/9, −1/5)", "equivalent_wavevectors": 2, "frequency_cm-1": 69, "speed_km_per_s": 6.6, "lifetime_ps": 4.1, "percent_of_heat": 2.0}], "heat_capacity_weighted_anharmonic_linewidth_percent_of_frequency": 6.1, "that_linewidth_without_four_phonon_scattering_percent": 3.3, "cubic_forces_at_classical_thermal_displacements_percent_of_harmonic": 17, "four_phonon_percent_of_heat_carrying_phonons_scattering": 16, "tunnelling_percent_of_conductivity": 27}, "structure": {"cell": {"a": 5.045, "b": 5.111, "c": 7.652, "alpha": 107.93, "beta": 102.26, "gamma": 101.52}, "sites": [["Li", "1a", 0, 0, 0], ["Li", "1f", 0.5, 0, 0.5], ["Li", "2i", 0.0784, 0.1872, 0.703], ["Li", "2i", 0.1878, 0.3844, 0.3886], ["Li", "2i", 0.2809, 0.6046, 0.0986], ["Mo", "2i", 0.3979, 0.7678, 0.7824], ["O", "2i", 0.0755, 0.6069, 0.8447], ["O", "2i", 0.1696, 0.8125, 0.5753], ["O", "2i", 0.2759, 0.0129, 0.2479], ["O", "2i", 0.3688, 0.1782, 0.9595], ["O", "2i", 0.4504, 0.4259, 0.6614]], "relaxed_in": "r²SCAN", "starting_structure": "a measured one from the Crystallography Open Database"}, "ground_state": {"method": "r²SCAN", "program": "dft", "energy_above_hull_meV_per_atom": 11, "magnetic_order": "none"}, "notes_on_the_results": {"notes": ["The direction of the lowest principal value lies 36° from b.", "The conductivity would be 17% higher without four-phonon scattering, and unchanged in the relaxation-time approximation.", "Our own correction for the longest sound waves, which phono3py's mesh samples poorly, gives 13% of the conductivity.", "The grains' walls are taken to scatter every phonon. The conductivity in grains includes 0.73 W/(m K) of tunnelling, which was calculated again with the walls' scattering added to the modes' widths. The values by axis within one grain include tunnelling.", "Tunnelling isn't calculated again for the mean values without four-phonon scattering and with one isotope of each element, but is held at 0.73 W/(m K).", "By the fitted force constants, the lowest optical mode at Γ is 84 cm⁻¹, with 73% of its kinetic energy on Mo and 17% on O; and the lowest mode of the waves that double the cell, at q = (0, 0, 1/2), is 60 cm⁻¹, with 66% of its kinetic energy on Mo, 23% on O and 11% on Li. A mode can be low because its atoms are heavy, so these shares needn't show which atom is held most loosely.", "At 300 K its phonons are strongly damped. Heat then also shifts their frequencies, which is left out, and can change the value by a third or more.", "A separate calculation of its harmonic spectrum, by frozen waves, found no imaginary mode at its own wavevectors.", "The remaining notes are on the crystal's structure and ground state.", "The crystal lies 11 meV per atom above another structure of this formula, one from OQMD in space group C2/c."]}, "run_times": {"this_property": ["Drawing of randomly displaced supercells: 5 s on 4 vCPUs (AMD EPYC).", "r²SCAN single point, 118 runs: from 7 s (80 atoms, 2×2×2 k-mesh) to 18 s (100 atoms, 12 k-points) on 16 vCPUs, summing to 19 min.", "r²SCAN single point, 28 runs: from 11 s (60 atoms, 4 k-points) to 17 s (60 atoms, 2×2×2 k-mesh) on 4 vCPUs (AMD EPYC), summing to 7.2 min.", "r²SCAN DFPT permittivity and Born charges with their ground state (20 atoms, 60 k-points, further k-points of its own for the field's response): 14 s on 16 vCPUs (AMD EPYC).", "phono3py and FourPhonon, phonon Boltzmann transport with three-phonon scattering and randomly sampled four-phonon processes, after a fit of force constants to given forces (20 atoms, 405 three-phonon q-points): 23 min on 16 vCPUs (Intel Xeon).", "Together these used 12 vCPU-hours."]}}